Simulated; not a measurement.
{"formula": "Ga2Se3", "space_group": "Cc", "property": "point defect", "of": {"defect": "Si on Ga's site", "site": ["Ga", "4a", 0, 0.085, 0]}, "method": {"name": "HSE06 supercell at one k-point, with the atoms held where r²SCAN left them after a search in PBEsol, and corrected for its size", "program": "VASP 6.6.1, with our DFT code for the band gap and the permittivities, and pydefect 0.10.1 for the correction", "known_error": "Twenty donors' levels were 0.13 eV from measured ones on average, but the eight deeper than 0.1 eV were 0.3 off and the worst 1.2."}, "notes": ["Charges from +1 to −1 were calculated, in a supercell of 50 atoms whose images lie 10.9 Å apart. There, at one mean-value k-point, away from Γ, VASP relaxed eleven defect structures with PBEsol, and then, with r²SCAN, the best at each charge that the defect held. A relaxation stops, often at its first step in the second functional, once it is predicted to gain under 4 meV more in the first or 8 meV in the second, and that gain is counted. One that runs out of steps may have up to 50 meV left. The size correction (after Kumagai and Oba) uses a static permittivity of 9.5 to 12.0 by axis. Of two sites it is on the one that is lowest at a charge of +1, by 0.00 eV in PBEsol. Its other charges were started only there, and on another site its levels may differ.", "Only the nearest neighbours are listed, so longer bonds may be left out.", "The remaining notes are on the crystal's structure and ground state.", "The gap in r²SCAN is typically 20 to 30% too narrow, by our tests."], "caution": "The crystal's structure or ground state is in some doubt; see the notes after the results.", "structure": {"cell": {"a": 6.727, "b": 11.829, "c": 6.696, "beta": 108.6}, "sites": [["Ga", "4a", 0, 0.085, 0], ["Ga", "4a", 0.032, 0.2514, 0.5036], ["Se", "4a", 0.1342, 0.4146, 0.3631], ["Se", "4a", 0.145, 0.2565, 0.8898], ["Se", "4a", 0.1617, 0.0782, 0.3849]], "relaxed_in": "r²SCAN", "starting_structure": "a measured one from the Crystallography Open Database"}, "values": {"host_band_gap_eV": 2.11, "stable_charges": [1, -1], "transition_levels": [{"charges": "+1/-1", "above_valence_band_eV": 1.87, "below_conduction_band_eV": 0.24}]}, "ground_state": {"method": "r²SCAN", "program": "our DFT code", "energy_above_hull_meV_per_atom": 0, "magnetic_order": "none"}, "notes_on_the_results": {"notes": ["VASP then ran HSE06 on four of the defect's structures and on the perfect cell, with the atoms held. Those are the states that were stable in r²SCAN or might become so, and the hybrid hasn't tested any other charge. The valence-band top is the perfect cell's highest level, moved by r²SCAN's step from its k-point to the true top, and the gap of 2.1 eV is HSE06's by our DFT code.", "As the Fermi level rises through the gap, the defect's charge goes from +1 to −1. (+1/−1) lies 1.87 eV above the valence-band top and 0.24 eV below the conduction-band bottom. It takes more than one electron at once (negative U), and there the charge 0 lies 0.21 eV higher by a hydrogen-like estimate.", "Counting from the valence-band top, the study from r²SCAN's energies, in the same gap, has (+1/−1) at 1.79 eV.", "At a charge of +1, it has 4 Se at 2.22 to 2.34 Å, where Ga had 4 Se at 2.34 to 2.46 Å. At a charge of −1, it has 3 Se at 2.30 to 2.59 Å, where Ga had 4 Se at 2.34 to 2.46 Å (of which 1 Se is now 4.07 Å away), and lies 1.7 Å off the site.", "The remaining notes are on the crystal's structure and ground state.", "Only estimates put some other structures of this formula higher, so one may still be lower. They rest partly on a stored DFT result in VASP's r²SCAN, shifted by a fit to the scale of our DFT code's r²SCAN, and partly on a structure that a learned potential relaxed, and DFT didn't."]}, "run_times": {"this_property": ["Our DFT code, r²SCAN single point (10 atoms, 36 k-points): 5 s on 4 vCPUs (AMD EPYC 9R05).", "Our DFT code, HSE06 single point with band energies (10 atoms, 36 k-points, bands at 1 k-point): 69 s on 16 vCPUs (AMD EPYC).", "Our DFT code, r²SCAN single point with band energies (10 atoms, 80 k-points, bands at 4 k-points): 47 s on 4 vCPUs (Intel Xeon).", "Our DFT code, r²SCAN DFPT Γ-point phonons, permittivity and Born charges with their ground state (10 atoms, 4×4×4 k-mesh, 6×6×6 k-mesh for the density and further k-points of its own for the field's response): 2.1 min on 16 vCPUs (AMD EPYC).", "pydefect, finite-size charge corrections, 20 runs: 2 to 4 s each on 4 vCPUs (AMD EPYC), summing to 50 s.", "Its runs, timed or not, include those on the perfect crystal, and the semilocal search for the defect's structures."]}}